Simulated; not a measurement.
{"defect": "a vacancy of Ga", "place": "4.2 Å into the GaN from interface 2, the N face, (000-1), of GaN against Al₀.₂₅Ga₀.₇₅N", "stack": "Al₀.₂₅Ga₀.₇₅N on GaN(0001)", "series": ["the Ga vacancy in a stack of Al₀.₂₅Ga₀.₇₅N on GaN(0001), by its depth at interface 2, the N face, (000-1), of GaN against Al₀.₂₅Ga₀.₇₅N"], "model": "The clean cell has 320 atoms and is 12.7 × 11.0 Å in the plane. It repeats 13 Å of GaN and 13 Å of Al₀.₂₅Ga₀.₇₅N, with no vacuum. The cell is a coherent (0001) superlattice of 13 Å of GaN and 13 Å of Al₀.₂₅Ga₀.₇₅N, with GaN's r²SCAN lattice constant in the plane (a = 3.184 Å). The Al₀.₂₅Ga₀.₇₅N is stretched by 0.7%. An alloy is ordered, so that each site's four neighbours have their sublattice's mean composition, and its band edges differ somewhat from a random one's. The stack has no carriers to screen its interfaces' polarisation charges, so each layer has a field, and there is no electron gas. It was built from the ideal lattices, and r²SCAN relaxed its atoms and its period.", "method": "Plane-wave PAW DFT in our DFT code, with waves that fade out about a cutoff of 510 eV and end at 561, the one k-point (¼, ¼, ¼) and 0.01 eV of Gaussian smearing. The meta-GGA r²SCAN and the screened hybrid HSE06 each relaxed all the atoms, at a fixed lattice. The learned potential PET-MAD, which knows no charge, relaxed 86 starts near this site and proposed 32 forms. Rough neutral single points, and then the relaxed states' orbitals, suggested which charges could be stable with the Fermi level between about -0.3 and 3.5 eV on HSE06's scale below. No charge past ±4 was tried, nor past ±2 in a cell that differs from the clean one only by an O atom or an added H. r²SCAN relaxed the likeliest forms, and some that were built by rule, with the charge +4, +3, +2, +1, 0, −1, −2 or −3. In each charge that it held, it also relaxed any new form among the lowest two that another learned potential found from those forms and 32 or more distortions. That search had two rounds, whose starts and forms are counted together, repeats included. The second had more and other distortions, and handed up to twice as many forms to r²SCAN. HSE06 relaxed the lowest of them and further starts, with the charge +4, +3, +2, +1, 0, −1, −2 or −3. Each charge's lowest state was then solved again, in every functional, with a free spin and a search for lower electronic states. A charge counts only if it stays at the defect. Its periodic images are removed by this study's own solution of Komsa and Pasquarello's model, with a Gaussian charge and a fitted dipole between layers of calculated permittivity, lined up at the far atoms. As a check, HSE06 relaxed each state again in a cell of twice the area, without that search. A layer's band edges are calculated apart, in the same functional on a k-mesh, and lined up by the potential at its inner atoms. They are the bulk material's, and lack a thin layer's confinement, though a monolayer's are those of the lone sheet. A crystal's have r²SCAN's shift from spin–orbit coupling, which nothing else has, and a glass's lie in the tails of its bands. No energy has vibrations or temperature.", "known_errors": "Against 10 measured levels of dangling bonds at Si and SiC under SiO₂, HSE06 was 0.58 eV off on average (28% of the gap). That failed our check, as it did no better between like cases than predicting no change. On Si its +1/0 levels were on average 0.31 eV too low (28%), and its 0/−1 levels 0.13 eV too high (12%). On SiC those of a C adatom over a second-layer C, which may not be the measured centre, were 2.01 eV too high (62%). Against 46 measured levels of main-group defects in bulk crystals, placed in the middle of such stacks' channels, HSE06 gave a value for 43, and was 0.13 eV off on average (7% of the gap). That missed our marks, but beat predicting no change between like cases. Against 24 measured levels of transition metals placed likewise, HSE06 was 0.18 eV off on average (13% of the gap). That passed our check. Against 7 measured valence offsets of heterojunctions, HSE06 was 0.12 eV off on average (23% of their size). That missed our marks, but beat predicting no change between like cases. HSE06's isotropic hyperfine couplings were a median of 22% from 9 measured ones. That missed our marks, but beat predicting no change between like cases. A 4×4 k-mesh moved r²SCAN's formation energies of seven defects by up to 0.03 eV (about 1%) in a stack on Si that is 12 Å wide, and a Si vacancy's by 0.18 eV (about 5%) in one of 11 Å. The search for forms had one round unless the method says two, and it can miss a lower one, above all in a glass. After one round, a harder search put some charge over 0.1 eV lower in r²SCAN in 18 of 70 random defects, by 0.55 eV on average (19% of those formation energies) and up to 1.3. After two, a third round did so in 8 of 50 others, by 0.47 eV on average (23% of those formation energies) and up to 1.0. A state with fewer than two unpaired electrons had our DFT code's light search for lower electronic states, and its standard one lowered none of 180 such states. In 139 defects, VASP's r²SCAN levels on the same structures differed by 0.02 eV on average (0.8% of the first layer's HSE06 gap).", "notes": ["In HSE06's charge +4, +3 and +2 a neighbouring N has moved into the vacant site and left its own, which makes another defect. So a level between such a charge and another joins two different defects.", "In HSE06 these atoms have left their sites in the clean stack, by up to 2.8 Å: in charge +3, N46. The energies and levels of such a charge include that rearrangement.", "In charge +4 the atoms ended in different forms in HSE06 and r²SCAN, so part of their difference is one of structure.", "HSE06's charge +1 has opposed spins, and is a broken-symmetry state."], "conventions": "Edges, levels and orbitals count from each functional's own valence edge of GaN, where that layer comes nearest to the defect. A formation energy has the Fermi level there, and exchanges atoms with α-Ga. A solid element has its r²SCAN structure, a dense k-mesh, and no spin unless it's Cr, Mn, Fe, Co or Ni. A hybrid's energy for a metal is a doubtful zero, as the program often warned there of an unstable state, and its search lowered Co and Ni by 0.1 to 0.3 eV an atom. Atoms keep their numbers in the clean stack. The near atoms' places count from the defect's centre, with z across the layers. Each is at its periodic image nearest that, so a bond may cross the cell's edge. An IAO charge is an atom's charge in our DFT code's intrinsic atomic orbitals. A distortion includes any shift of whole layers against each other, which so small a cell can exaggerate.", "the_site_in_the_clean_stack_in_HSE06": {"atoms": [{"atom": "Ga57", "bonds_angstrom": ["N 1.944", "N 1.946", "N 1.946", "N 1.957"], "bond_angles_degrees": [108.9, 109.1, 109.1, 109.9, 109.9, 110.0], "iao_charge": 0.85}], "distances_between_its_neighbours_angstrom": [3.17, 3.18, 3.18, 3.18, 3.18, 3.19]}, "band_edges_eV": {"HSE06": {"GaN": {"valence": 0.0, "conduction": 3.21}, "Al₀.₂₅Ga₀.₇₅N": {"valence": -0.17, "conduction": 3.54}}, "HISS": {"GaN": {"valence": 0.0, "conduction": 4.06}, "Al₀.₂₅Ga₀.₇₅N": {"valence": -0.2, "conduction": 4.4}}, "TASK": {"GaN": {"valence": 0.0, "conduction": 3.11}, "Al₀.₂₅Ga₀.₇₅N": {"valence": -0.18, "conduction": 3.5}}, "r²SCAN": {"GaN": {"valence": 0.0, "conduction": 2.36}, "Al₀.₂₅Ga₀.₇₅N": {"valence": -0.17, "conduction": 2.72}}, "G₀W₀ from HSE06, in the bulk crystal, on HSE06's scale, with no like correction to the defect's levels": {"known_error": "G₀W₀'s edges aren't shown to be better than the hybrids'. It has no vertex terms or vibrations, its gap of Si is 1.41 eV, or 26% over the 1.12 measured at room temperature, and a start from r²SCAN made seven crystals' gaps 6 to 15% narrower.", "GaN": {"valence": -0.8, "conduction": 3.11}, "Al₀.₂₅Ga₀.₇₅N": {"valence": -1.0, "conduction": 3.48}}}, "lowest held charges as the Fermi level rises through the gap of GaN": {"HSE06": ["+4", "+3", "0", "−1", "−2", "−3"], "HISS": ["+4", "+3", "+1", "0", "−1", "−2", "−3"], "TASK": ["+3", "0", "−1", "−2", "−3"], "r²SCAN": ["+3", "0", "−1", "−2", "−3"]}, "charge_transition_levels": [{"charges": "+4/+3", "eV": {"HSE06": 0.16, "HISS": 0.36, "TASK": -0.61, "r²SCAN": -0.41}, "against GaN": {"in the gap": ["HSE06", "HISS"], "under the valence edge": ["TASK", "r²SCAN"]}, "in_HSE06": {"both_charges_can_be_the_lowest": true, "mass_weighted_distortion_angstrom_root_u": 6.6, "note": "The two charges differ in their bonds, so the distortion and any relaxation energy include that rebonding, which may have a barrier.", "from the edges of GaN, eV": {"over_valence": 0.16, "under_conduction": 3.05}, "from the edges of Al₀.₂₅Ga₀.₇₅N, eV": {"over_valence": 0.33, "under_conduction": 3.38}, "at the fixed atoms of charge +4": {"vertical_level_eV": 1.23, "relaxation_energy_eV": 1.07}, "at the fixed atoms of charge +3": {"vertical_level_eV": -0.56, "relaxation_energy_eV": 0.72}, "eV in a cell of twice the area": 0.19}}, {"charges": "+3/+2", "eV": {"HSE06": 0.9, "HISS": 1.54, "TASK": 0.62, "r²SCAN": 0.35}, "against GaN": {"in the gap": ["HSE06", "HISS", "TASK", "r²SCAN"]}, "in_HSE06": {"both_charges_can_be_the_lowest": false, "mass_weighted_distortion_angstrom_root_u": 13.8, "note": "The two charges differ in their bonds, so the distortion and any relaxation energy include that rebonding, which may have a barrier.", "from the edges of GaN, eV": {"over_valence": 0.9, "under_conduction": 2.31}, "from the edges of Al₀.₂₅Ga₀.₇₅N, eV": {"over_valence": 1.07, "under_conduction": 2.64}, "at the fixed atoms of charge +3": {"vertical_level_eV": 2.06, "relaxation_energy_eV": 1.16}, "at the fixed atoms of charge +2": {"vertical_level_eV": -0.21, "relaxation_energy_eV": 1.11}, "eV in a cell of twice the area": 0.83}}, {"charges": "+3/0", "eV": {"HSE06": 0.85, "HISS": 1.05, "TASK": 0.12, "r²SCAN": 0.12}, "against GaN": {"in the gap": ["HSE06", "HISS", "TASK", "r²SCAN"]}, "in_HSE06": {"both_charges_can_be_the_lowest": true, "mass_weighted_distortion_angstrom_root_u": 11.7, "note": "The two charges differ in their bonds, so the distortion and any relaxation energy include that rebonding, which may have a barrier.", "from the edges of GaN, eV": {"over_valence": 0.85, "under_conduction": 2.36}, "from the edges of Al₀.₂₅Ga₀.₇₅N, eV": {"over_valence": 1.03, "under_conduction": 2.69}, "eV in a cell of twice the area": 0.82}}, {"charges": "+2/+1", "eV": {"HSE06": 0.94, "HISS": 0.3, "TASK": -0.35, "r²SCAN": -0.05}, "against GaN": {"in the gap": ["HSE06", "HISS"], "under the valence edge": ["TASK", "r²SCAN"]}, "in_HSE06": {"both_charges_can_be_the_lowest": false, "mass_weighted_distortion_angstrom_root_u": 12.0, "note": "The two charges differ in their bonds, so the distortion and any relaxation energy include that rebonding, which may have a barrier.", "from the edges of GaN, eV": {"over_valence": 0.94, "under_conduction": 2.27}, "from the edges of Al₀.₂₅Ga₀.₇₅N, eV": {"over_valence": 1.12, "under_conduction": 2.6}, "at the fixed atoms of charge +2": {"vertical_level_eV": 2.0, "relaxation_energy_eV": 1.05}, "eV in a cell of twice the area": 0.91}}, {"charges": "+1/0", "eV": {"HSE06": 0.72, "HISS": 1.31, "TASK": 0.07, "r²SCAN": 0.06}, "against GaN": {"in the gap": ["HSE06", "HISS", "TASK", "r²SCAN"]}, "in_HSE06": {"both_charges_can_be_the_lowest": false, "mass_weighted_distortion_angstrom_root_u": 1.8, "from the edges of GaN, eV": {"over_valence": 0.72, "under_conduction": 2.49}, "from the edges of Al₀.₂₅Ga₀.₇₅N, eV": {"over_valence": 0.89, "under_conduction": 2.82}, "at the fixed atoms of charge +1": {"vertical_level_eV": 1.07, "relaxation_energy_eV": 0.36}, "at the fixed atoms of charge 0": {"vertical_level_eV": 0.29, "relaxation_energy_eV": 0.43}, "eV in a cell of twice the area": 0.72}}, {"charges": "0/−1", "eV": {"HSE06": 1.39, "HISS": 1.77, "TASK": 0.88, "r²SCAN": 0.95}, "against GaN": {"in the gap": ["HSE06", "HISS", "TASK", "r²SCAN"]}, "in_HSE06": {"both_charges_can_be_the_lowest": true, "mass_weighted_distortion_angstrom_root_u": 1.7, "from the edges of GaN, eV": {"over_valence": 1.39, "under_conduction": 1.82}, "from the edges of Al₀.₂₅Ga₀.₇₅N, eV": {"over_valence": 1.56, "under_conduction": 2.15}, "at the fixed atoms of charge 0": {"vertical_level_eV": 1.84, "relaxation_energy_eV": 0.45}, "at the fixed atoms of charge −1": {"vertical_level_eV": 0.92, "relaxation_energy_eV": 0.47}, "eV in a cell of twice the area": 1.42}}, {"charges": "−1/−2", "eV": {"HSE06": 1.82, "HISS": 2.27, "TASK": 1.31, "r²SCAN": 1.34}, "against GaN": {"in the gap": ["HSE06", "HISS", "TASK", "r²SCAN"]}, "in_HSE06": {"both_charges_can_be_the_lowest": true, "mass_weighted_distortion_angstrom_root_u": 1.8, "from the edges of GaN, eV": {"over_valence": 1.82, "under_conduction": 1.4}, "from the edges of Al₀.₂₅Ga₀.₇₅N, eV": {"over_valence": 1.99, "under_conduction": 1.73}, "at the fixed atoms of charge −1": {"vertical_level_eV": 2.42, "relaxation_energy_eV": 0.6}, "at the fixed atoms of charge −2": {"vertical_level_eV": 1.28, "relaxation_energy_eV": 0.54}, "eV in a cell of twice the area": 1.83}}, {"charges": "−2/−3", "eV": {"HSE06": 2.23, "HISS": 2.7, "TASK": 1.74, "r²SCAN": 1.76}, "against GaN": {"in the gap": ["HSE06", "HISS", "TASK", "r²SCAN"]}, "in_HSE06": {"both_charges_can_be_the_lowest": true, "mass_weighted_distortion_angstrom_root_u": 1.8, "from the edges of GaN, eV": {"over_valence": 2.23, "under_conduction": 0.98}, "from the edges of Al₀.₂₅Ga₀.₇₅N, eV": {"over_valence": 2.4, "under_conduction": 1.31}, "at the fixed atoms of charge −2": {"vertical_level_eV": 2.92, "relaxation_energy_eV": 0.69}, "at the fixed atoms of charge −3": {"vertical_level_eV": 1.7, "relaxation_energy_eV": 0.54}, "eV in a cell of twice the area": 2.22}}], "U = E(q+1) + E(q−1) − 2E(q), in eV, by q": {"+3": {"HSE06": 0.74, "HISS": 1.17, "TASK": 1.24, "r²SCAN": 0.75}, "+2": {"HSE06": 0.04, "HISS": -1.23, "TASK": -0.97, "r²SCAN": -0.4}, "+1": {"HSE06": -0.23, "HISS": 1.01, "TASK": 0.42, "r²SCAN": 0.11}, "0": {"HSE06": 0.67, "HISS": 0.45, "TASK": 0.81, "r²SCAN": 0.89}, "−1": {"HSE06": 0.42, "HISS": 0.5, "TASK": 0.43, "r²SCAN": 0.39}, "−2": {"HSE06": 0.42, "HISS": 0.43, "TASK": 0.43, "r²SCAN": 0.42}}, "charge_states": [{"charge": "+4", "formation_energy_eV": {"HSE06": 5.14, "HISS": 4.5, "r²SCAN": 7.5}, "in_HSE06": {"net_spin_moment_mu_B": 1, "atoms": [{"atom": "N33", "bonds_angstrom": {"N46": 1.433, "Ga53": 2.079, "Ga61": 2.132, "Ga17": 2.158}, "bond_angles_degrees": [96.9, 101.4, 102.3, 108.2, 121.9, 122.9], "iao_charge": -0.53, "iao_charge_in_the_clean_stack": -0.86}, {"atom": "N37", "bonds_angstrom": {"N46": 1.432, "Ga49": 2.068, "Ga63": 2.154, "Ga21": 2.173}, "bond_angles_degrees": [97.0, 101.4, 101.8, 107.7, 122.3, 123.1], "iao_charge": -0.53, "iao_charge_in_the_clean_stack": -0.85}, {"atom": "N46", "bonds_angstrom": {"N73": 1.43, "N37": 1.432, "N33": 1.433}, "bond_angles_degrees": [118.1, 118.1, 118.2], "iao_charge": 0.26, "iao_charge_in_the_clean_stack": -0.85}, {"atom": "N73", "bonds_angstrom": {"N46": 1.43, "Ga81": 2.081, "Ga85": 2.083, "Ga94": 2.211}, "bond_angles_degrees": [98.7, 98.9, 102.6, 113.6, 113.7, 125.9], "iao_charge": -0.53, "iao_charge_in_the_clean_stack": -0.85}, {"atom": "Ga30", "bonds_angstrom": {"N8": 1.864, "N9": 1.866, "N2": 1.867}, "bond_angles_degrees": [119.2, 119.2, 121.2], "iao_charge": 0.9, "iao_charge_in_the_clean_stack": 0.85}, {"atom": "Ga50", "bonds_angstrom": {"N38": 1.857, "N42": 1.858, "N66": 1.866}, "bond_angles_degrees": [116.1, 119.4, 120.0], "iao_charge": 0.91, "iao_charge_in_the_clean_stack": 0.85}, {"atom": "Ga56", "bonds_angstrom": {"N36": 1.855, "N44": 1.858, "N72": 1.865}, "bond_angles_degrees": [116.4, 119.0, 119.5], "iao_charge": 0.9, "iao_charge_in_the_clean_stack": 0.85}], "distances_across_the_defect_angstrom": {"N46–N73": 1.43, "N37–N46": 1.43, "N33–N46": 1.43, "N33–N73": 2.46, "N37–N73": 2.46, "N33–N37": 2.46}, "new_bonds_angstrom": {"N33–N46": 1.43, "N37–N46": 1.43, "N46–N73": 1.43}, "broken_bonds_angstrom": {"Ga30–N46": 4.07, "N46–Ga50": 3.92, "N46–Ga56": 3.92}, "largest_move_of_a_host_atom_angstrom": {"within 5 Å": 2.41, "beyond": 0.12}, "hirshfeld_spins": {"N46": 0.41, "N37": 0.11, "N73": 0.11, "N33": 0.11}, "hyperfine_couplings_MHz": [{"atom": "N46", "isotope": "N-14", "isotropic": 62.3, "principal_values": [32.5, 32.5, 121.9]}, {"atom": "Ga49", "isotope": "Ga-69", "isotropic": 69.2, "principal_values": [56.1, 57.1, 94.5]}, {"atom": "Ga53", "isotope": "Ga-69", "isotropic": 65.3, "principal_values": [52.5, 53.5, 89.9]}, {"atom": "N37", "isotope": "N-14", "isotropic": 6.4, "principal_values": [-0.3, 0.4, 18.9]}], "localised_orbitals": [{"eV": -0.85, "spin": "up", "filling": 1.0, "share_on_the_near_atoms": 0.41, "largest_shares": {"N46": 0.13, "N33": 0.07, "N37": 0.07, "N73": 0.07}}, {"eV": 1.08, "spin": "down", "filling": 0.0, "share_on_the_near_atoms": 0.81, "largest_shares": {"N46": 0.32, "N73": 0.09, "N37": 0.09, "N33": 0.09}}, {"eV": 1.69, "spin": "up", "filling": 0.0, "share_on_the_near_atoms": 0.57, "largest_shares": {"Ga56": 0.2, "Ga50": 0.19, "Ga30": 0.09, "N36": 0.04}}, {"eV": 1.76, "spin": "down", "filling": 0.0, "share_on_the_near_atoms": 0.57, "largest_shares": {"Ga56": 0.18, "Ga50": 0.17, "Ga30": 0.08, "N46": 0.07}}], "included_correction_for_periodic_images_eV": 1.41, "near_atoms_angstrom": {"N46": [0.38, 0.22, 0.16], "N37": [1.35, -0.64, -0.45], "N33": [0.13, 1.49, -0.45], "N73": [0.15, 0.09, 1.56], "Ga61": [-1.58, 2.67, 0.05], "Ga94": [-1.58, -0.92, 2.5], "Ga63": [1.53, -2.72, 0.06], "Ga17": [0.01, 1.77, -2.59], "Ga21": [1.54, -0.88, -2.61], "Ga81": [0.05, 1.9, 2.57], "Ga85": [1.68, -0.91, 2.57], "Ga49": [3.22, 0.08, 0.04], "Ga53": [1.7, 2.76, 0.04], "N9": [-0.02, -0.01, -3.25], "Ga50": [-3.54, 0.17, 0.11], "Ga56": [-1.61, -3.16, 0.11], "Ga30": [-1.64, -0.94, -3.18], "N66": [-3.17, 0.01, 1.93], "N42": [-3.16, 1.82, -0.66], "N72": [-1.57, -2.76, 1.93], "N44": [0.0, -3.69, -0.65], "N8": [-1.61, -2.81, -3.23], "N2": [-3.24, 0.01, -3.29], "N38": [-4.8, -0.95, -0.67], "N36": [-3.21, -3.72, -0.65]}}, "change of HSE06's formation energy in a cell of twice the area, eV": 0.08, "higher_forms_without_the_electronic_search": {"HSE06": [{"eV_higher": 0.06, "net_spin_moment_mu_B": 1, "new_bonds_angstrom": {"N33–N46": 1.39, "N46–N73": 1.26}, "broken_bonds_angstrom": {"Ga30–N46": 3.83, "N46–Ga50": 3.08, "N46–Ga56": 3.79, "N73–Ga85": 2.87}}], "r²SCAN": [{"eV_higher": 0.05, "net_spin_moment_mu_B": 1, "new_bonds_angstrom": {"N33–N46": 1.45, "N37–N46": 1.45, "N46–N73": 1.45}, "broken_bonds_angstrom": {"Ga30–N46": 4.01, "N46–Ga50": 3.88, "N46–Ga56": 3.88}}]}}, {"charge": "+3", "formation_energy_eV": {"HSE06": 5.3, "HISS": 4.86, "r²SCAN": 7.1}, "in_HSE06": {"net_spin_moment_mu_B": 0, "atoms": [{"atom": "N33", "bonds_angstrom": {"N73": 1.393, "Ga61": 2.04, "Ga53": 2.06, "Ga17": 2.136}, "bond_angles_degrees": [98.1, 100.9, 102.9, 108.3, 120.3, 124.0], "iao_charge": -0.51, "iao_charge_in_the_clean_stack": -0.86}, {"atom": "N37", "bonds_angstrom": {"Ga63": 1.852, "Ga49": 1.86, "Ga21": 1.875}, "bond_angles_degrees": [110.8, 110.9, 112.2], "iao_charge": -0.93, "iao_charge_in_the_clean_stack": -0.85}, {"atom": "N46", "bonds_angstrom": {"N73": 1.262, "Ga81": 2.015, "Ga94": 2.099}, "bond_angles_degrees": [109.1, 117.4, 119.3], "iao_charge": -0.36, "iao_charge_in_the_clean_stack": -0.85}, {"atom": "N73", "bonds_angstrom": {"N46": 1.262, "N33": 1.393}, "bond_angles_degrees": [120.1], "iao_charge": 0.1, "iao_charge_in_the_clean_stack": -0.85}, {"atom": "Ga30", "bonds_angstrom": {"N9": 1.859, "N8": 1.868, "N2": 1.879}, "bond_angles_degrees": [119.1, 119.5, 119.7], "iao_charge": 0.9, "iao_charge_in_the_clean_stack": 0.85}, {"atom": "Ga50", "bonds_angstrom": {"N42": 1.861, "N38": 1.863, "N66": 1.874}, "bond_angles_degrees": [116.6, 117.2, 118.3], "iao_charge": 0.89, "iao_charge_in_the_clean_stack": 0.85}, {"atom": "Ga56", "bonds_angstrom": {"N44": 1.854, "N36": 1.868, "N72": 1.879}, "bond_angles_degrees": [116.0, 117.8, 119.6], "iao_charge": 0.91, "iao_charge_in_the_clean_stack": 0.85}, {"atom": "Ga81", "bonds_angstrom": {"N69": 1.901, "N97": 1.919, "N77": 1.935, "N46": 2.015}, "bond_angles_degrees": [91.6, 107.1, 111.0, 111.0, 116.6, 118.6], "iao_charge": 0.83, "iao_charge_in_the_clean_stack": 0.85}], "distances_across_the_defect_angstrom": {"N46–N73": 1.26, "N33–N73": 1.39, "N33–N46": 2.3, "N37–N73": 2.77, "N33–N37": 3.19, "N37–N46": 3.24}, "new_bonds_angstrom": {"N33–N73": 1.39, "N46–N73": 1.26, "N46–Ga81": 2.02, "N46–Ga94": 2.1}, "broken_bonds_angstrom": {"Ga30–N46": 4.94, "N46–Ga50": 3.45, "N46–Ga56": 3.96, "N73–Ga81": 2.85, "N73–Ga85": 3.73, "N73–Ga94": 2.9}, "largest_move_of_a_host_atom_angstrom": {"within 5 Å": 2.79, "beyond": 0.11}, "localised_orbitals": [{"eV": -0.41, "spin": "both", "filling": 1.0, "share_on_the_near_atoms": 0.74, "largest_shares": {"N37": 0.57}}, {"eV": 1.9, "spin": "both", "filling": 0.0, "share_on_the_near_atoms": 0.77, "largest_shares": {"N73": 0.28, "N46": 0.18, "Ga50": 0.07, "N33": 0.06}}, {"eV": 2.25, "spin": "both", "filling": 0.0, "share_on_the_near_atoms": 0.61, "largest_shares": {"Ga56": 0.18, "N73": 0.11, "Ga50": 0.1, "Ga30": 0.08}}], "included_correction_for_periodic_images_eV": 0.74, "near_atoms_angstrom": {"N73": [-0.48, 0.5, 0.24], "N46": [-0.32, 0.38, 1.48], "N33": [-0.07, 1.67, -0.41], "N37": [1.68, -0.98, -0.68], "Ga17": [-0.02, 1.75, -2.55], "Ga94": [-1.64, -0.89, 2.51], "Ga49": [3.15, -0.04, -0.04], "Ga53": [1.64, 2.71, 0.06], "Ga63": [1.63, -2.72, -0.04], "Ga21": [1.63, -0.96, -2.55], "N9": [0.03, -0.03, -3.23], "Ga61": [-1.68, 2.83, 0.05], "Ga81": [0.01, 2.03, 2.6], "Ga85": [1.88, -1.06, 2.67], "Ga50": [-3.47, 0.2, 0.1], "Ga56": [-1.55, -3.11, 0.08], "Ga30": [-1.59, -0.94, -3.1], "N72": [-1.57, -2.72, 1.92], "N66": [-3.22, 0.04, 1.95], "N44": [0.03, -3.71, -0.66], "N42": [-3.21, 1.88, -0.65], "N69": [1.63, 2.8, 1.99], "N77": [-1.63, 2.84, 1.97], "N8": [-1.59, -2.81, -3.23], "N2": [-3.2, 0.0, -3.27], "N97": [0.01, 1.86, 4.51], "N38": [-4.75, -0.92, -0.66], "N36": [-3.18, -3.66, -0.65]}}, "change of HSE06's formation energy in a cell of twice the area, eV": 0.1, "higher_forms_without_the_electronic_search": {"r²SCAN": [{"eV_higher": 0.05, "net_spin_moment_mu_B": 0, "new_bonds_angstrom": {"N33–N37": 1.55, "N37–N46": 1.55, "N37–N73": 1.58}, "broken_bonds_angstrom": {"Ga21–N37": 3.72, "N37–Ga49": 3.62, "N37–Ga63": 3.62}}, {"eV_higher": 0.24, "net_spin_moment_mu_B": 0, "new_bonds_angstrom": {"N33–N37": 1.4, "N37–N46": 1.4, "N37–N73": 1.32}, "broken_bonds_angstrom": {"Ga21–N37": 3.77, "N37–Ga49": 3.7, "N37–Ga63": 3.72, "N73–Ga85": 2.72}}, {"eV_higher": 0.28, "net_spin_moment_mu_B": 0, "new_bonds_angstrom": {"N46–N73": 1.2}, "broken_bonds_angstrom": {"Ga30–N46": 3.91, "N46–Ga50": 3.37, "N46–Ga56": 3.39}}]}}, {"charge": "+2", "formation_energy_eV": {"HSE06": 6.2, "HISS": 6.4, "r²SCAN": 7.44}, "in_HSE06": {"net_spin_moment_mu_B": 1, "atoms": [{"atom": "N33", "bonds_angstrom": {"N37": 1.431, "Ga61": 2.059, "Ga17": 2.142, "Ga53": 2.144}, "bond_angles_degrees": [96.0, 102.5, 102.8, 108.4, 121.9, 122.2], "iao_charge": -0.54, "iao_charge_in_the_clean_stack": -0.86}, {"atom": "N37", "bonds_angstrom": {"N73": 1.424, "N33": 1.431, "N46": 1.432}, "bond_angles_degrees": [118.1, 118.2, 118.5], "iao_charge": 0.27, "iao_charge_in_the_clean_stack": -0.85}, {"atom": "N46", "bonds_angstrom": {"N37": 1.432, "Ga50": 2.055, "Ga56": 2.154, "Ga30": 2.158}, "bond_angles_degrees": [96.2, 102.6, 103.2, 107.6, 122.0, 122.4], "iao_charge": -0.54, "iao_charge_in_the_clean_stack": -0.85}, {"atom": "N73", "bonds_angstrom": {"N37": 1.424, "Ga81": 2.057, "Ga94": 2.058, "Ga85": 2.263}, "bond_angles_degrees": [98.6, 98.9, 104.1, 113.3, 113.4, 125.5], "iao_charge": -0.53, "iao_charge_in_the_clean_stack": -0.85}, {"atom": "Ga21", "bonds_angstrom": {"N15": 1.927, "N1": 1.933, "N9": 1.945}, "bond_angles_degrees": [107.6, 108.2, 111.2], "iao_charge": 0.69, "iao_charge_in_the_clean_stack": 0.85}, {"atom": "Ga49", "bonds_angstrom": {"N45": 1.942, "N41": 1.954, "N65": 1.968}, "bond_angles_degrees": [103.4, 108.9, 109.3], "iao_charge": 0.64, "iao_charge_in_the_clean_stack": 0.85}, {"atom": "Ga63", "bonds_angstrom": {"N35": 1.936, "N44": 1.954, "N79": 1.966}, "bond_angles_degrees": [103.5, 108.6, 108.8], "iao_charge": 0.65, "iao_charge_in_the_clean_stack": 0.85}], "distances_across_the_defect_angstrom": {"N37–N73": 1.42, "N33–N37": 1.43, "N37–N46": 1.43, "N46–N73": 2.45, "N33–N73": 2.45, "N33–N46": 2.46}, "new_bonds_angstrom": {"N33–N37": 1.43, "N37–N46": 1.43, "N37–N73": 1.42}, "broken_bonds_angstrom": {"Ga21–N37": 3.65, "N37–Ga49": 3.59, "N37–Ga63": 3.61}, "largest_move_of_a_host_atom_angstrom": {"within 5 Å": 2.45, "beyond": 0.06}, "hirshfeld_spins": {"N37": 0.42, "N73": 0.11, "N46": 0.1, "N33": 0.1}, "hyperfine_couplings_MHz": [{"atom": "N37", "isotope": "N-14", "isotropic": 66.9, "principal_values": [36.0, 36.0, 128.6]}, {"atom": "Ga61", "isotope": "Ga-69", "isotropic": 81.2, "principal_values": [68.8, 69.9, 105.0]}, {"atom": "Ga50", "isotope": "Ga-69", "isotropic": 76.0, "principal_values": [63.7, 64.8, 99.5]}, {"atom": "N73", "isotope": "N-14", "isotropic": 6.2, "principal_values": [-0.3, 0.3, 18.5]}], "localised_orbitals": [{"eV": -0.37, "spin": "down", "filling": 1.0, "share_on_the_near_atoms": 0.49, "largest_shares": {"Ga49": 0.15, "Ga63": 0.15, "Ga21": 0.12, "N45": 0.05}}, {"eV": -0.07, "spin": "up", "filling": 1.0, "share_on_the_near_atoms": 0.6, "largest_shares": {"N37": 0.17, "N73": 0.08, "N33": 0.07, "N46": 0.07}}, {"eV": 1.85, "spin": "down", "filling": 0.0, "share_on_the_near_atoms": 0.81, "largest_shares": {"N37": 0.36, "N73": 0.1, "N46": 0.09, "N33": 0.09}}], "included_correction_for_periodic_images_eV": 0.38, "near_atoms_angstrom": {"N37": [-0.41, 0.24, 0.17], "N46": [-1.37, -0.62, -0.44], "N73": [-0.18, 0.11, 1.56], "N33": [-0.15, 1.51, -0.44], "Ga56": [-1.5, -2.72, 0.04], "Ga53": [1.59, 2.67, 0.04], "Ga17": [0.0, 1.75, -2.56], "Ga85": [1.6, -0.93, 2.51], "Ga30": [-1.51, -0.87, -2.58], "Ga49": [3.15, -0.12, -0.09], "Ga63": [1.68, -2.69, -0.08], "N9": [0.1, -0.05, -3.17], "Ga94": [-1.67, -0.9, 2.55], "Ga81": [-0.05, 1.91, 2.55], "Ga21": [1.7, -0.97, -2.55], "Ga50": [-3.24, 0.09, 0.04], "Ga61": [-1.69, 2.79, 0.04], "N41": [3.14, 1.75, -0.65], "N65": [3.14, 0.0, 1.88], "N79": [1.58, -2.73, 1.88], "N44": [0.06, -3.63, -0.64], "N15": [1.64, -2.78, -3.21], "N1": [3.23, -0.02, -3.26], "N45": [4.81, -0.95, -0.66], "N35": [3.22, -3.72, -0.65]}}, "change of HSE06's formation energy in a cell of twice the area, eV": 0.03, "higher_forms_without_the_electronic_search": {"HSE06": [{"eV_higher": 0.12, "net_spin_moment_mu_B": 1, "new_bonds_angstrom": {"N33–N46": 1.44, "N46–N73": 1.43}, "broken_bonds_angstrom": {"Ga30–N46": 3.81, "N46–Ga50": 2.95, "N46–Ga56": 3.68}}], "r²SCAN": [{"eV_higher": 0.09, "net_spin_moment_mu_B": 1, "new_bonds_angstrom": {"N33–N46": 1.46, "N46–N73": 1.45}, "broken_bonds_angstrom": {"Ga30–N46": 3.76, "N46–Ga50": 2.95, "N46–Ga56": 3.64}}, {"eV_higher": 0.16, "net_spin_moment_mu_B": 1, "new_bonds_angstrom": {"N33–N37": 1.37, "N37–N73": 1.31}, "broken_bonds_angstrom": {"Ga21–N37": 3.59, "N37–Ga49": 3.28, "N37–Ga63": 3.55, "N73–Ga85": 2.42}}, {"eV_higher": 0.31, "net_spin_moment_mu_B": 1, "new_bonds_angstrom": {"N46–N73": 1.21}, "broken_bonds_angstrom": {"Ga30–N46": 3.74, "N46–Ga50": 3.19, "N46–Ga56": 3.22}}]}}, {"charge": "+1", "formation_energy_eV": {"HSE06": 7.14, "HISS": 6.7, "r²SCAN": 7.39}, "in_HSE06": {"net_spin_moment_mu_B": 0, "atoms": [{"atom": "N33", "bonds_angstrom": {"Ga53": 1.932, "Ga61": 1.933, "Ga17": 1.947}, "bond_angles_degrees": [114.9, 114.9, 116.7], "iao_charge": -0.58, "iao_charge_in_the_clean_stack": -0.86}, {"atom": "N37", "bonds_angstrom": {"Ga49": 1.934, "Ga63": 1.936, "Ga21": 1.95}, "bond_angles_degrees": [115.2, 115.3, 116.2], "iao_charge": -0.58, "iao_charge_in_the_clean_stack": -0.85}, {"atom": "N46", "bonds_angstrom": {"Ga50": 1.934, "Ga56": 1.935, "Ga30": 1.951}, "bond_angles_degrees": [115.2, 115.2, 116.3], "iao_charge": -0.58, "iao_charge_in_the_clean_stack": -0.85}, {"atom": "N73", "bonds_angstrom": {"Ga94": 1.938, "Ga81": 1.939, "Ga85": 1.939}, "bond_angles_degrees": [115.8, 115.9, 116.0], "iao_charge": -0.58, "iao_charge_in_the_clean_stack": -0.85}], "distances_across_the_defect_angstrom": {"N33–N73": 3.59, "N33–N37": 3.6, "N46–N73": 3.6, "N37–N73": 3.6, "N33–N46": 3.6, "N37–N46": 3.61}, "largest_move_of_a_host_atom_angstrom": {"within 5 Å": 0.26, "beyond": 0.03}, "hirshfeld_spins": {"N46": 0.76, "N33": 0.76, "N37": -0.76, "N73": -0.75}, "localised_orbitals": [{"eV": 1.29, "spin": "up", "filling": 0.0, "share_on_the_near_atoms": 0.8, "largest_shares": {"N73": 0.39, "N37": 0.3}}, {"eV": 1.31, "spin": "down", "filling": 0.0, "share_on_the_near_atoms": 0.83, "largest_shares": {"N33": 0.36, "N46": 0.34}}, {"eV": 1.76, "spin": "up", "filling": 0.0, "share_on_the_near_atoms": 0.82, "largest_shares": {"N37": 0.41, "N73": 0.31}}], "included_correction_for_periodic_images_eV": 0.1, "near_atoms_angstrom": {"N33": [0.0, 2.08, -0.71], "N37": [1.8, -1.04, -0.73], "N46": [-1.8, -1.04, -0.72], "N73": [0.0, 0.0, 2.21], "N9": [0.0, 0.0, -3.21], "Ga17": [0.0, 1.84, -2.64], "Ga85": [1.64, -0.95, 2.61], "Ga61": [-1.64, 2.78, 0.02], "Ga63": [1.58, -2.81, 0.02], "Ga50": [-3.23, 0.03, 0.03], "Ga49": [3.23, 0.03, 0.02], "Ga94": [-1.64, -0.95, 2.61], "Ga56": [-1.59, -2.81, 0.02], "Ga53": [1.65, 2.78, 0.02], "Ga81": [0.0, 1.9, 2.61], "Ga30": [-1.6, -0.92, -2.66], "Ga21": [1.6, -0.92, -2.66]}}, "change of HSE06's formation energy in a cell of twice the area, eV": 0.0, "higher_forms_without_the_electronic_search": {"HSE06": [{"eV_higher": 0.06, "net_spin_moment_mu_B": 4}], "r²SCAN": [{"eV_higher": 0.08, "net_spin_moment_mu_B": 4}, {"eV_higher": 0.51, "net_spin_moment_mu_B": 0, "new_bonds_angstrom": {"N33–N46": 1.55, "N37–N46": 1.55, "N46–N73": 1.59}, "broken_bonds_angstrom": {"Ga30–N46": 3.36, "N46–Ga50": 3.33, "N46–Ga56": 3.35}}, {"eV_higher": 0.55, "net_spin_moment_mu_B": 0, "new_bonds_angstrom": {"N33–N37": 1.4, "N33–N73": 1.39}, "broken_bonds_angstrom": {"Ga17–N33": 3.42, "N33–Ga53": 3.08, "N33–Ga61": 3.4}}, {"eV_higher": 0.64, "net_spin_moment_mu_B": 0, "new_bonds_angstrom": {"N46–N73": 1.2}, "broken_bonds_angstrom": {"Ga30–N46": 3.58, "N46–Ga50": 3.11, "N46–Ga56": 3.14, "N73–Ga94": 2.37}}, {"eV_higher": 0.93, "net_spin_moment_mu_B": 2, "new_bonds_angstrom": {"N33–N46": 1.43, "N37–N46": 1.43}, "broken_bonds_angstrom": {"Ga30–N46": 3.43, "N46–Ga50": 3.57, "N46–Ga56": 3.59}}, {"eV_higher": 1.34, "net_spin_moment_mu_B": 0}, {"eV_higher": 2.06, "net_spin_moment_mu_B": 0, "new_bonds_angstrom": {"N46–N73": 1.29}, "broken_bonds_angstrom": {"Ga30–N46": 3.79, "N46–Ga50": 2.47, "N46–Ga56": 2.64}}, {"eV_higher": 2.28, "net_spin_moment_mu_B": 0, "new_bonds_angstrom": {"N38–N46": 1.68}, "broken_bonds_angstrom": {"N38–Ga58": 2.99}}]}}, {"charge": "0", "formation_energy_eV": {"HSE06": 7.86, "HISS": 8.02, "r²SCAN": 7.45}, "in_HSE06": {"net_spin_moment_mu_B": 3, "atoms": [{"atom": "N33", "bonds_angstrom": {"Ga61": 1.921, "Ga53": 1.921, "Ga17": 1.93}, "bond_angles_degrees": [114.7, 114.7, 116.1], "iao_charge": -0.61, "iao_charge_in_the_clean_stack": -0.86}, {"atom": "N37", "bonds_angstrom": {"Ga49": 1.922, "Ga63": 1.924, "Ga21": 1.935}, "bond_angles_degrees": [115.1, 115.1, 115.8], "iao_charge": -0.61, "iao_charge_in_the_clean_stack": -0.85}, {"atom": "N46", "bonds_angstrom": {"Ga50": 1.922, "Ga56": 1.924, "Ga30": 1.935}, "bond_angles_degrees": [115.1, 115.2, 115.9], "iao_charge": -0.61, "iao_charge_in_the_clean_stack": -0.85}, {"atom": "N73", "bonds_angstrom": {"Ga81": 1.893, "Ga85": 1.893, "Ga94": 1.893}, "bond_angles_degrees": [112.8, 112.9, 112.9], "iao_charge": -0.8, "iao_charge_in_the_clean_stack": -0.85}], "distances_across_the_defect_angstrom": {"N33–N73": 3.43, "N37–N73": 3.45, "N46–N73": 3.45, "N33–N37": 3.56, "N33–N46": 3.56, "N37–N46": 3.57}, "largest_move_of_a_host_atom_angstrom": {"within 5 Å": 0.23, "beyond": 0.02}, "hirshfeld_spins": {"N46": 0.7, "N37": 0.7, "N33": 0.69, "N73": 0.31}, "hyperfine_couplings_MHz": [{"atom": "N46", "isotope": "N-14", "isotropic": 12.4, "principal_values": [0.3, 0.3, 36.7]}, {"atom": "N37", "isotope": "N-14", "isotropic": 12.4, "principal_values": [0.3, 0.3, 36.7]}, {"atom": "N33", "isotope": "N-14", "isotropic": 12.5, "principal_values": [0.5, 0.5, 36.6]}, {"atom": "N73", "isotope": "N-14", "isotropic": 11.8, "principal_values": [6.3, 6.3, 22.9]}], "localised_orbitals": [{"eV": 0.4, "spin": "down", "filling": 1.0, "share_on_the_near_atoms": 0.75, "largest_shares": {"N73": 0.41, "N33": 0.09, "N37": 0.08, "N46": 0.08}}, {"eV": 1.66, "spin": "down", "filling": 0.0, "share_on_the_near_atoms": 0.83, "largest_shares": {"N73": 0.27, "N37": 0.16, "N33": 0.16, "N46": 0.15}}, {"eV": 2.02, "spin": "down", "filling": 0.0, "share_on_the_near_atoms": 0.83, "largest_shares": {"N33": 0.33, "N46": 0.23, "N37": 0.17}}, {"eV": 2.1, "spin": "down", "filling": 0.0, "share_on_the_near_atoms": 0.83, "largest_shares": {"N37": 0.31, "N46": 0.27, "N33": 0.15}}], "included_correction_for_periodic_images_eV": 0.0, "near_atoms_angstrom": {"N73": [0.0, 0.0, 2.05], "N33": [0.0, 2.05, -0.7], "N37": [1.79, -1.03, -0.71], "N46": [-1.79, -1.03, -0.71], "Ga94": [-1.58, -0.91, 2.57], "Ga85": [1.58, -0.91, 2.57], "Ga81": [0.0, 1.82, 2.57], "Ga17": [0.0, 1.83, -2.62], "Ga63": [1.58, -2.79, 0.03], "Ga49": [3.21, 0.03, 0.03], "Ga56": [-1.58, -2.79, 0.03], "Ga50": [-3.21, 0.03, 0.03], "Ga53": [1.63, 2.76, 0.03], "Ga61": [-1.63, 2.76, 0.03], "Ga21": [1.59, -0.91, -2.63], "Ga30": [-1.59, -0.91, -2.63], "N9": [0.0, 0.0, -3.22]}}, "change of HSE06's formation energy in a cell of twice the area, eV": 0.0, "higher_forms_without_the_electronic_search": {"HSE06": [{"eV_higher": 0.1, "net_spin_moment_mu_B": 1}], "r²SCAN": [{"eV_higher": 0.15, "net_spin_moment_mu_B": 1}]}}, {"charge": "−1", "formation_energy_eV": {"HSE06": 9.25, "HISS": 9.78, "r²SCAN": 8.39}, "in_HSE06": {"net_spin_moment_mu_B": 2, "atoms": [{"atom": "N33", "bonds_angstrom": {"Ga53": 1.921, "Ga61": 1.923, "Ga17": 1.928}, "bond_angles_degrees": [115.3, 116.1, 116.6], "iao_charge": -0.58, "iao_charge_in_the_clean_stack": -0.86}, {"atom": "N37", "bonds_angstrom": {"Ga49": 1.921, "Ga63": 1.925, "Ga21": 1.932}, "bond_angles_degrees": [115.6, 116.3, 116.4], "iao_charge": -0.58, "iao_charge_in_the_clean_stack": -0.85}, {"atom": "N46", "bonds_angstrom": {"Ga30": 1.858, "Ga50": 1.861, "Ga56": 1.863}, "bond_angles_degrees": [112.6, 113.0, 113.0], "iao_charge": -0.9, "iao_charge_in_the_clean_stack": -0.85}, {"atom": "N73", "bonds_angstrom": {"Ga85": 1.856, "Ga81": 1.857, "Ga94": 1.867}, "bond_angles_degrees": [113.1, 113.2, 114.2], "iao_charge": -0.9, "iao_charge_in_the_clean_stack": -0.85}], "distances_across_the_defect_angstrom": {"N46–N73": 3.42, "N33–N73": 3.48, "N37–N73": 3.49, "N33–N46": 3.5, "N37–N46": 3.5, "N33–N37": 3.61}, "largest_move_of_a_host_atom_angstrom": {"within 5 Å": 0.26, "beyond": 0.05}, "hirshfeld_spins": {"N33": 0.74, "N37": 0.74}, "hyperfine_couplings_MHz": [{"atom": "N33", "isotope": "N-14", "isotropic": 18.9, "principal_values": [-0.4, -0.3, 57.5]}, {"atom": "N37", "isotope": "N-14", "isotropic": 18.8, "principal_values": [-0.5, -0.4, 57.2]}, {"atom": "N46", "isotope": "N-14", "isotropic": 4.1, "principal_values": [2.2, 2.5, 7.5]}, {"atom": "N73", "isotope": "N-14", "isotropic": 3.7, "principal_values": [2.1, 2.4, 6.6]}], "localised_orbitals": [{"eV": 0.46, "spin": "down", "filling": 1.0, "share_on_the_near_atoms": 0.72, "largest_shares": {"N73": 0.3, "N46": 0.24}}, {"eV": 0.47, "spin": "up", "filling": 1.0, "share_on_the_near_atoms": 0.69, "largest_shares": {"N73": 0.32, "N46": 0.26}}, {"eV": 0.85, "spin": "up", "filling": 1.0, "share_on_the_near_atoms": 0.76, "largest_shares": {"N46": 0.36, "N73": 0.3}}, {"eV": 1.09, "spin": "down", "filling": 1.0, "share_on_the_near_atoms": 0.78, "largest_shares": {"N46": 0.37, "N73": 0.31}}, {"eV": 2.23, "spin": "down", "filling": 0.0, "share_on_the_near_atoms": 0.83, "largest_shares": {"N33": 0.32, "N37": 0.31, "N46": 0.05}}, {"eV": 2.53, "spin": "down", "filling": 0.0, "share_on_the_near_atoms": 0.83, "largest_shares": {"N37": 0.36, "N33": 0.36}}], "included_correction_for_periodic_images_eV": 0.08, "near_atoms_angstrom": {"N46": [-1.7, -0.98, -0.7], "N73": [0.02, 0.02, 2.09], "N33": [0.0, 2.08, -0.71], "N37": [1.81, -1.04, -0.73], "Ga94": [-1.55, -0.89, 2.54], "Ga50": [-3.14, -0.02, -0.01], "Ga56": [-1.59, -2.71, -0.01], "Ga85": [1.56, -0.89, 2.58], "Ga81": [0.0, 1.81, 2.58], "Ga30": [-1.61, -0.92, -2.55], "Ga17": [-0.01, 1.82, -2.62], "Ga63": [1.56, -2.79, 0.03], "Ga61": [-1.64, 2.75, 0.03], "Ga49": [3.21, 0.03, 0.04], "Ga21": [1.58, -0.91, -2.64], "Ga53": [1.63, 2.77, 0.04], "N9": [-0.01, 0.0, -3.23]}}, "change of HSE06's formation energy in a cell of twice the area, eV": 0.03, "higher_forms_without_the_electronic_search": {"r²SCAN": [{"eV_higher": 0.63, "net_spin_moment_mu_B": 0}, {"eV_higher": 2.13, "net_spin_moment_mu_B": 0, "new_bonds_angstrom": {"N38–N46": 1.68}, "broken_bonds_angstrom": {"N38–Ga58": 2.96}}, {"eV_higher": 2.44, "net_spin_moment_mu_B": 0, "new_bonds_angstrom": {"N46–Ga94": 2.06, "N73–N110": 1.7}, "broken_bonds_angstrom": {"Ga94–N110": 2.73}}]}}, {"charge": "−2", "formation_energy_eV": {"HSE06": 11.06, "HISS": 12.05, "r²SCAN": 9.74}, "in_HSE06": {"net_spin_moment_mu_B": 1, "atoms": [{"atom": "N33", "bonds_angstrom": {"Ga53": 1.845, "Ga17": 1.85, "Ga61": 1.853}, "bond_angles_degrees": [112.5, 114.0, 114.3], "iao_charge": -0.91, "iao_charge_in_the_clean_stack": -0.86}, {"atom": "N37", "bonds_angstrom": {"Ga49": 1.918, "Ga63": 1.922, "Ga21": 1.928}, "bond_angles_degrees": [116.0, 116.2, 117.2], "iao_charge": -0.57, "iao_charge_in_the_clean_stack": -0.85}, {"atom": "N46", "bonds_angstrom": {"Ga56": 1.848, "Ga50": 1.851, "Ga30": 1.851}, "bond_angles_degrees": [113.2, 114.3, 114.3], "iao_charge": -0.91, "iao_charge_in_the_clean_stack": -0.85}, {"atom": "N73", "bonds_angstrom": {"Ga85": 1.841, "Ga81": 1.849, "Ga94": 1.849}, "bond_angles_degrees": [115.1, 115.5, 115.6], "iao_charge": -0.92, "iao_charge_in_the_clean_stack": -0.85}], "distances_across_the_defect_angstrom": {"N33–N46": 3.47, "N33–N73": 3.47, "N46–N73": 3.49, "N33–N37": 3.52, "N37–N46": 3.54, "N37–N73": 3.55}, "largest_move_of_a_host_atom_angstrom": {"within 5 Å": 0.27, "beyond": 0.08}, "hirshfeld_spins": {"N37": 0.74}, "hyperfine_couplings_MHz": [{"atom": "N37", "isotope": "N-14", "isotropic": 38.3, "principal_values": [-0.6, -0.6, 116.1]}, {"atom": "Ga49", "isotope": "Ga-69", "isotropic": -108.2, "principal_values": [-109.5, -109.3, -105.9]}, {"atom": "Ga21", "isotope": "Ga-69", "isotropic": -100.9, "principal_values": [-106.1, -102.5, -94.0]}, {"atom": "Ga63", "isotope": "Ga-69", "isotropic": -104.6, "principal_values": [-105.9, -105.8, -102.1]}], "localised_orbitals": [{"eV": 1.34, "spin": "up", "filling": 1.0, "share_on_the_near_atoms": 0.77, "largest_shares": {"N73": 0.41, "N46": 0.16, "N33": 0.11}}, {"eV": 1.39, "spin": "up", "filling": 1.0, "share_on_the_near_atoms": 0.78, "largest_shares": {"N33": 0.35, "N46": 0.31}}, {"eV": 1.4, "spin": "down", "filling": 1.0, "share_on_the_near_atoms": 0.78, "largest_shares": {"N73": 0.42, "N46": 0.15, "N33": 0.11}}, {"eV": 1.47, "spin": "down", "filling": 1.0, "share_on_the_near_atoms": 0.79, "largest_shares": {"N33": 0.35, "N46": 0.32}}, {"eV": 2.79, "spin": "down", "filling": 0.0, "share_on_the_near_atoms": 0.83, "largest_shares": {"N37": 0.68}}], "included_correction_for_periodic_images_eV": 0.36, "near_atoms_angstrom": {"N33": [0.02, 1.99, -0.68], "N46": [-1.73, -1.01, -0.7], "N73": [0.01, -0.01, 2.16], "N37": [1.81, -1.04, -0.73], "Ga94": [-1.56, -0.9, 2.55], "Ga81": [0.0, 1.8, 2.55], "Ga17": [0.0, 1.84, -2.52], "Ga61": [-1.55, 2.72, -0.01], "Ga50": [-3.13, -0.01, -0.01], "Ga30": [-1.6, -0.92, -2.54], "Ga85": [1.57, -0.9, 2.58], "Ga56": [-1.6, -2.72, -0.01], "Ga53": [1.56, 2.75, -0.01], "Ga49": [3.19, 0.05, 0.03], "Ga63": [1.56, -2.79, 0.03], "Ga21": [1.57, -0.9, -2.63], "N9": [-0.01, 0.01, -3.24]}}, "change of HSE06's formation energy in a cell of twice the area, eV": 0.04}, {"charge": "−3", "formation_energy_eV": {"HSE06": 13.29, "HISS": 14.75, "r²SCAN": 11.49}, "in_HSE06": {"net_spin_moment_mu_B": 0, "atoms": [{"atom": "N33", "bonds_angstrom": {"Ga61": 1.84, "Ga53": 1.84, "Ga17": 1.844}, "bond_angles_degrees": [113.7, 113.7, 115.7], "iao_charge": -0.91, "iao_charge_in_the_clean_stack": -0.86}, {"atom": "N37", "bonds_angstrom": {"Ga49": 1.84, "Ga63": 1.843, "Ga21": 1.846}, "bond_angles_degrees": [114.1, 114.1, 115.7], "iao_charge": -0.91, "iao_charge_in_the_clean_stack": -0.85}, {"atom": "N46", "bonds_angstrom": {"Ga50": 1.839, "Ga56": 1.842, "Ga30": 1.845}, "bond_angles_degrees": [114.2, 114.2, 115.8], "iao_charge": -0.91, "iao_charge_in_the_clean_stack": -0.85}, {"atom": "N73", "bonds_angstrom": {"Ga94": 1.838, "Ga85": 1.838, "Ga81": 1.838}, "bond_angles_degrees": [117.0, 117.2, 117.3], "iao_charge": -0.92, "iao_charge_in_the_clean_stack": -0.85}], "distances_across_the_defect_angstrom": {"N33–N37": 3.49, "N33–N46": 3.5, "N37–N46": 3.5, "N33–N73": 3.54, "N37–N73": 3.56, "N46–N73": 3.56}, "largest_move_of_a_host_atom_angstrom": {"within 5 Å": 0.29, "beyond": 0.11}, "localised_orbitals": [{"eV": 1.0, "spin": "both", "filling": 1.0, "share_on_the_near_atoms": 0.72, "largest_shares": {"N73": 0.19, "N37": 0.15, "N46": 0.14, "N33": 0.14}}, {"eV": 1.68, "spin": "both", "filling": 1.0, "share_on_the_near_atoms": 0.78, "largest_shares": {"N73": 0.45, "N46": 0.1, "N37": 0.1}}, {"eV": 1.81, "spin": "both", "filling": 1.0, "share_on_the_near_atoms": 0.8, "largest_shares": {"N33": 0.32, "N46": 0.23, "N37": 0.12}}, {"eV": 1.9, "spin": "both", "filling": 1.0, "share_on_the_near_atoms": 0.78, "largest_shares": {"N37": 0.3, "N46": 0.2, "N33": 0.16}}], "included_correction_for_periodic_images_eV": 0.83, "near_atoms_angstrom": {"N33": [0.0, 2.01, -0.68], "N37": [1.75, -1.01, -0.69], "N46": [-1.75, -1.01, -0.7], "N73": [0.0, 0.0, 2.24], "Ga17": [0.0, 1.82, -2.51], "Ga21": [1.58, -0.91, -2.53], "Ga30": [-1.58, -0.91, -2.53], "Ga94": [-1.57, -0.9, 2.55], "Ga85": [1.57, -0.91, 2.55], "Ga81": [0.0, 1.81, 2.55], "Ga49": [3.13, -0.01, -0.01], "Ga50": [-3.14, -0.01, -0.01], "Ga56": [-1.58, -2.71, -0.01], "Ga63": [1.58, -2.71, -0.01], "Ga53": [1.56, 2.73, -0.01], "Ga61": [-1.56, 2.73, -0.01], "N9": [0.0, 0.0, -3.23]}}, "change of HSE06's formation energy in a cell of twice the area, eV": 0.03}], "to_add_to_HSE06's_formation_energies_eV": {"with Ga from GaN that is in equilibrium with the element N": -1.12}, "agreement_of_the_functionals": {"formation_energies_of_one_sign": "8 of 8"}, "run_times": ["r²SCAN relaxation in our DFT code, 39 runs (319 to 320 atoms): 90 to 1,050 s each on 16 vCPUs (AMD EPYC, AMD EPYC 9755, Intel Xeon, Intel Xeon 6975P-C).", "search of the defect's forms with the learned potential PET-MAD, 2 runs (319 atoms): 433 to 485 s each on 16 vCPUs (AMD EPYC).", "r²SCAN single point with a search for lower states in our DFT code, 9 runs (319 to 320 atoms): 120 to 817 s each on 32 vCPUs (AMD EPYC, Intel Xeon).", "r²SCAN rough single points on the proposed forms in our DFT code, 4 runs (319 atoms): 378 to 558 s each on 16 vCPUs (AMD EPYC 9755, Intel Xeon).", "r²SCAN relaxation in our DFT code, 29 runs (319 atoms): 163 to 1,944 s each on 32 vCPUs (AMD EPYC, AMD EPYC 9755, Intel Xeon).", "relaxations with a learned potential, and not DFT, 16 runs (319 atoms): 8 to 19 s each on one shared H100.", "HSE06 relaxation in our DFT code, 14 runs (319 to 320 atoms): 223 to 3,217 s each on 32 vCPUs (AMD EPYC, AMD EPYC 9755, Intel Xeon).", "HSE06 single point with a search for lower states in our DFT code (320 atoms): 52 s on one H200.", "HSE06 single point with a search for lower states in our DFT code, 21 runs (319 atoms): 54 to 477 s each on one H100.", "HISS single point with a search for lower states in our DFT code, 8 runs (319 atoms): 67 to 153 s each on one H100.", "HISS single point with a search for lower states in our DFT code (320 atoms): 78 s on one H200.", "TASK single point with a search for lower states in our DFT code, 8 runs (319 atoms): 15 to 51 s each on one H100.", "TASK single point with a search for lower states in our DFT code (320 atoms): 158 s on 32 vCPUs (AMD EPYC).", "HSE06 relaxation in our DFT code (640 atoms): 900 s on 60 vCPUs (AMD EPYC).", "HSE06 relaxation in our DFT code, 8 runs (639 atoms): 52 to 135 s each on one H100."]}